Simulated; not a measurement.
{"pair": "Ti–Cs", "atomic_numbers": [22, 55], "series": ["Short-range repulsion between Ti and another atom", "Short-range repulsion between Cs and another atom"], "about": "The energy of two neutral atoms as they're pushed together, over that of the separate atoms in the same method. It sets how an ion scatters and slows in plasma etching, sputtering and implantation. Each value is that of the lowest electronic state found with the nuclei at rest. A real collision can be too fast to stay in that state, and can eject electrons, and in a solid the neighbours change the last few eV.", "method": "All-electron calculations in PySCF, spin-unrestricted, with scalar relativity (spin-free X2C), Gaussian nuclei, density fitting and no spin–orbit coupling. The basis is Dyall's uncontracted all-electron triple-zeta one, to which we added even-tempered diffuse functions, and d and f functions in its gaps. It has no counterpoise correction. Of the functionals, r²SCAN is the main one, and only ωB97M-V has a term for dispersion.", "search": "At each distance r²SCAN searched the spins and the numbers of filled σ, π, δ and φ orbitals, in the like double-zeta basis, with real orbitals and the symmetry C2v. It moved one electron at a time, tried the neighbouring distances' configurations and orbitals, and tried opposite spins on the two atoms. The other methods ranked up to twelve of its configurations within 2 eV of its lowest, in that basis. Its own lowest few and each of theirs were then run in the triple-zeta basis, where each method gives its lowest. They all start from r²SCAN's orbitals, so they can miss a state that it puts higher or lacks, as where Hartree–Fock would part the two spins further, or slide into another of the same symmetry. No solution's stability was tested, so one may be a saddle point, and too high. For each free atom, up to eight within 2 eV were run in every method. A d-block atom was also run from every high-spin filling of its s and d orbitals, and of their hybrids. Under about 100 eV, Hartree–Fock then made a like search of its own for the pair, and gives the lower of its two results. MP2 and CCSD(T) weren't run on that search's states.", "correlated_methods": "CCSD(T) is unrestricted MP2 in the triple-zeta basis, plus the difference between CCSD(T) and MP2 in the double-zeta one, without its highest empty orbitals. For the pair it's the lowest over the configurations that are lowest in r²SCAN, ωB97M-V or MP2. A run with an amplitude over 0.6 has broken down, and isn't counted, for the pair or for an atom. CCSD(T) also needs the same Hartree–Fock determinant in both bases. So under 100 eV it isn't given where a jump in the difference between their MP2 correlation energies suggests otherwise, as at about 0.2% of points. MP2 and CCSD(T) correlate the outer 31 of the 77 electrons, and are given only at distances where a gap still lies between those and the rest. In MP2 tests of four heavy pairs that freeze shallow shells, that raised the repulsion by up to 4% at 20 to 110 eV, and by up to 16% at a few eV.", "formulas": "ZBL, Kr–C and Molière aren't calculations of this pair. They're the general screened Coulomb formulas that simulators of sputtering and implantation use, with the last two on Firsov's screening length, as in SDTrimSP's manual (Mutzke et al., report IPP 2019-02).", "numerical_checks": "A sample of 89 pairs was searched again, about twice as widely. Atoms with open d shells are the hardest to search, and there is one such atom in 39 of those pairs, and two in 14. Of the sample's 1845 distances, the second search was over 0.05 eV lower at 5 (at worst by 0.08 eV, for Mg–La at 2.2 Å, or 4% of its energy of 2.11 eV), and the first at 4 (at worst by 0.12 eV, for Br–Zr at 2 Å, or 7.1% of its energy of -1.67 eV). At 24 test geometries of 12 pairs, a much finer grid, exact integrals on the same density, and dropping fewer nearly dependent functions each moved r²SCAN's repulsion by at most 0.004 eV, and at most 0.7%.", "lab_check": "This sort of pair hasn't been checked against measurements, which we have only for pairs of noble gases. Pairs of noble gases missed our check against 26 curves of 14 pairs, which were fitted to the scattering of fast beams between 1954 and 1974, and mostly come from one review (Leonas, Sov. Phys. Usp. 15, 266 (1973)). At the middles of those curves, from 0.4 to 78 eV, r²SCAN's closest approach is off by a mean 5.4% (the mark was 5%, the signed mean is +3.7% and the worst 13%), CCSD(T)'s by 5.4% and the ZBL formula's by 9.7%. In its changes between pairs, of a mean 0.61 Å, r²SCAN is off by 21% (the mark was a third), with the right sign in 219 of the 222 over 0.1 Å.", "doubts": ["CCSD(T) puts the free Ti atom's configuration that is lowest in r²SCAN 0.9 eV over another. So the two methods' curves end in unlike atoms, and r²SCAN's last few eV are less sure, as are the formulas' errors against them.", "Some of these results are doubtful; see the notes after them."], "free_atoms_in_r²SCAN": {"Ti": {"spin": 4, "highest_filled_level_eV": -2.77, "spin_in_other_methods": {"PBE0": 2, "ωB97M-V": 2, "Hartree–Fock": 2, "MP2": 2, "CCSD(T)": 2}}, "Cs": {"spin": 1, "highest_filled_level_eV": -2.32}}, "energies_eV": [{"distance_Å": 0.3, "r²SCAN": 7714.7, "LDA": 7693.1, "PBE0": 7710.9, "ωB97M-V": 7715.6, "Hartree–Fock": 7730.1, "ZBL": 7845.1, "Kr–C": 7574.0, "Molière": 7938.3}, {"distance_Å": 0.35, "r²SCAN": 5217.5, "LDA": 5198.7, "PBE0": 5214.9, "ωB97M-V": 5219.2, "Hartree–Fock": 5233.5, "ZBL": 5286.0, "Kr–C": 5109.0, "Molière": 5587.5}, {"distance_Å": 0.4, "r²SCAN": 3678.6, "LDA": 3661.9, "PBE0": 3676.7, "ωB97M-V": 3680.6, "Hartree–Fock": 3694.7, "MP2": 3687.7, "CCSD(T)": 3688.7, "ZBL": 3684.5, "Kr–C": 3556.4, "Molière": 4058.4}, {"distance_Å": 0.45, "r²SCAN": 2681.3, "LDA": 2666.3, "PBE0": 2679.5, "ωB97M-V": 2683.2, "Hartree–Fock": 2696.8, "MP2": 2689.0, "CCSD(T)": 2690.5, "ZBL": 2639.0, "Kr–C": 2539.1, "Molière": 3014.9}, {"distance_Å": 0.5, "r²SCAN": 1970.5, "LDA": 1957.8, "PBE0": 1969.1, "ωB97M-V": 1972.4, "Hartree–Fock": 1984.5, "MP2": 1977.5, "CCSD(T)": 1978.8, "ZBL": 1932.6, "Kr–C": 1851.3, "Molière": 2277.2}, {"distance_Å": 0.6, "r²SCAN": 1085.1, "LDA": 1075.8, "PBE0": 1084.6, "ωB97M-V": 1087.3, "Hartree–Fock": 1097.5, "MP2": 1090.3, "CCSD(T)": 1091.8, "ZBL": 1091.9, "Kr–C": 1035.3, "Molière": 1345.4}, {"distance_Å": 0.7, "r²SCAN": 643.9, "LDA": 636.1, "PBE0": 644.1, "ωB97M-V": 646.2, "Hartree–Fock": 657.4, "MP2": 648.1, "CCSD(T)": 650.3, "ZBL": 650.0, "Kr–C": 610.1, "Molière": 820.9}, {"distance_Å": 0.8, "r²SCAN": 410.0, "LDA": 403.4, "PBE0": 410.4, "ωB97M-V": 412.2, "Hartree–Fock": 423.9, "MP2": 412.9, "CCSD(T)": 415.7, "ZBL": 402.3, "Kr–C": 373.8, "Molière": 512.1}, {"distance_Å": 0.9, "r²SCAN": 273.1, "LDA": 267.3, "PBE0": 273.5, "ωB97M-V": 275.0, "Hartree–Fock": 286.0, "MP2": 274.9, "CCSD(T)": 277.7, "ZBL": 256.6, "Kr–C": 235.8, "Molière": 324.6}, {"distance_Å": 1.0, "r²SCAN": 183.5, "LDA": 178.6, "PBE0": 183.9, "ωB97M-V": 185.2, "Hartree–Fock": 194.5, "MP2": 185.0, "CCSD(T)": 187.1, "ZBL": 167.8, "Kr–C": 152.1, "Molière": 208.4}, {"distance_Å": 1.1, "r²SCAN": 122.2, "LDA": 118.2, "PBE0": 122.6, "ωB97M-V": 123.7, "Hartree–Fock": 131.7, "MP2": 123.3, "CCSD(T)": 125.0, "ZBL": 112.1, "Kr–C": 99.69, "Molière": 135.2}, {"distance_Å": 1.2, "r²SCAN": 83.0, "LDA": 79.6, "PBE0": 83.19, "ωB97M-V": 84.26, "Hartree–Fock": 90.2, "MP2": 83.71, "CCSD(T)": 85.13, "ZBL": 76.35, "Kr–C": 66.2, "Molière": 88.41}, {"distance_Å": 1.3, "r²SCAN": 56.93, "LDA": 54.06, "PBE0": 57.08, "ωB97M-V": 58.06, "Hartree–Fock": 63.25, "MP2": 57.37, "CCSD(T)": 58.72, "ZBL": 52.89, "Kr–C": 44.41, "Molière": 58.23}, {"distance_Å": 1.4, "r²SCAN": 39.53, "LDA": 37.03, "PBE0": 39.7, "ωB97M-V": 40.69, "Hartree–Fock": 45.42, "MP2": 39.81, "CCSD(T)": 41.15, "ZBL": 37.21, "Kr–C": 30.03, "Molière": 38.58}, {"distance_Å": 1.5, "r²SCAN": 27.54, "LDA": 25.08, "PBE0": 27.61, "ωB97M-V": 28.31, "Hartree–Fock": 33.19, "MP2": 27.68, "ZBL": 26.56, "Kr–C": 20.44, "Molière": 25.69}, {"distance_Å": 1.6, "r²SCAN": 18.93, "LDA": 16.71, "PBE0": 18.99, "ωB97M-V": 19.62, "Hartree–Fock": 24.16, "MP2": 19.27, "CCSD(T)": 20.11, "ZBL": 19.21, "Kr–C": 13.99, "Molière": 17.18}, {"distance_Å": 1.8, "r²SCAN": 8.747, "LDA": 6.98, "PBE0": 8.834, "ωB97M-V": 9.352, "Hartree–Fock": 13.02, "MP2": 9.229, "CCSD(T)": 9.728, "ZBL": 10.41, "Kr–C": 6.636, "Molière": 7.775}, {"distance_Å": 2.0, "r²SCAN": 3.861, "LDA": 2.443, "PBE0": 3.958, "ωB97M-V": 4.354, "Hartree–Fock": 7.32, "MP2": 4.37, "CCSD(T)": 4.671, "ZBL": 5.866, "Kr–C": 3.192, "Molière": 3.562}, {"distance_Å": 2.2, "r²SCAN": 1.59, "LDA": 0.448, "PBE0": 1.688, "ωB97M-V": 1.991, "Hartree–Fock": 4.41, "MP2": 2.304, "CCSD(T)": 2.272, "ZBL": 3.411, "Kr–C": 1.551, "Molière": 1.648}, {"distance_Å": 2.4, "r²SCAN": 0.543, "LDA": -0.374, "PBE0": 0.637, "ωB97M-V": 0.886, "Hartree–Fock": 2.909, "MP2": 1.349, "CCSD(T)": 1.149, "ZBL": 2.032, "Kr–C": 0.76, "Molière": 0.769}, {"distance_Å": 2.6, "r²SCAN": 0.006, "LDA": -0.745, "PBE0": 0.09, "ωB97M-V": 0.314, "Hartree–Fock": 2.11, "MP2": 0.85, "CCSD(T)": 0.582, "ZBL": 1.234, "Kr–C": 0.375, "Molière": 0.361}, {"distance_Å": 2.8, "r²SCAN": -0.323, "LDA": -0.977, "PBE0": -0.243, "ωB97M-V": -0.03, "Hartree–Fock": 1.644, "MP2": 0.241, "CCSD(T)": 0.227, "ZBL": 0.76, "Kr–C": 0.186, "Molière": 0.171}], "closest_approach": {"about": "The turning point of a head-on collision with that energy in the centre-of-mass frame, by interpolating each method's energies.", "values": [{"energy_eV": 1, "distance_Å": {"r²SCAN": 2.295, "LDA": 2.125, "PBE0": 2.315, "ωB97M-V": 2.372, "MP2": 2.542, "CCSD(T)": 2.442, "ZBL": 2.686, "Kr–C": 2.323, "Molière": 2.331}, "formulas'_errors_in_%_of_r²SCAN's_distance": {"ZBL": 17.0, "Kr–C": 1.2, "Molière": 1.6}, "of_the_methods_but_Hartree–Fock": {"spread_in_%_of_r²SCAN's_distance": 18.2, "against_ZBL": "all stop the atoms closer together"}}, {"energy_eV": 3, "distance_Å": {"r²SCAN": 2.059, "LDA": 1.964, "PBE0": 2.067, "ωB97M-V": 2.096, "Hartree–Fock": 2.383, "MP2": 2.113, "CCSD(T)": 2.122, "ZBL": 2.249, "Kr–C": 2.017, "Molière": 2.044}, "formulas'_errors_in_%_of_r²SCAN's_distance": {"ZBL": 9.2, "Kr–C": -2.0, "Molière": -0.7}, "of_the_methods_but_Hartree–Fock": {"spread_in_%_of_r²SCAN's_distance": 7.7, "against_ZBL": "all stop the atoms closer together"}}, {"energy_eV": 10, "distance_Å": {"r²SCAN": 1.766, "LDA": 1.72, "PBE0": 1.768, "ωB97M-V": 1.782, "Hartree–Fock": 1.889, "MP2": 1.778, "CCSD(T)": 1.792, "ZBL": 1.814, "Kr–C": 1.69, "Molière": 1.736}, "formulas'_errors_in_%_of_r²SCAN's_distance": {"ZBL": 2.7, "Kr–C": -4.3, "Molière": -1.7}, "of_the_methods_but_Hartree–Fock": {"spread_in_%_of_r²SCAN's_distance": 4.1, "against_ZBL": "all stop the atoms closer together"}}, {"energy_eV": 30, "distance_Å": {"r²SCAN": 1.477, "LDA": 1.454, "PBE0": 1.477, "ωB97M-V": 1.484, "Hartree–Fock": 1.532, "MP2": 1.478, "CCSD(T)": 1.488, "ZBL": 1.463, "Kr–C": 1.4, "Molière": 1.462}, "formulas'_errors_in_%_of_r²SCAN's_distance": {"ZBL": -0.9, "Kr–C": -5.2, "Molière": -1.0}, "of_the_methods_but_Hartree–Fock": {"spread_in_%_of_r²SCAN's_distance": 2.3, "against_ZBL": "they disagree on the sign"}}, {"energy_eV": 100, "distance_Å": {"r²SCAN": 1.151, "LDA": 1.142, "PBE0": 1.152, "ωB97M-V": 1.155, "Hartree–Fock": 1.172, "MP2": 1.154, "CCSD(T)": 1.158, "ZBL": 1.129, "Kr–C": 1.099, "Molière": 1.171}, "formulas'_errors_in_%_of_r²SCAN's_distance": {"ZBL": -1.9, "Kr–C": -4.5, "Molière": 1.7}, "of_the_methods_but_Hartree–Fock": {"spread_in_%_of_r²SCAN's_distance": 1.4, "against_ZBL": "all stop the atoms farther apart"}}, {"energy_eV": 300, "distance_Å": {"r²SCAN": 0.876, "LDA": 0.872, "PBE0": 0.877, "ωB97M-V": 0.878, "Hartree–Fock": 0.888, "MP2": 0.878, "CCSD(T)": 0.881, "ZBL": 0.865, "Kr–C": 0.847, "Molière": 0.918}, "formulas'_errors_in_%_of_r²SCAN's_distance": {"ZBL": -1.4, "Kr–C": -3.4, "Molière": 4.7}, "of_the_methods_but_Hartree–Fock": {"spread_in_%_of_r²SCAN's_distance": 1.0, "against_ZBL": "all stop the atoms farther apart"}}, {"energy_eV": 1000, "distance_Å": {"r²SCAN": 0.615, "LDA": 0.613, "PBE0": 0.615, "ωB97M-V": 0.615, "Hartree–Fock": 0.617, "MP2": 0.616, "CCSD(T)": 0.616, "ZBL": 0.616, "Kr–C": 0.606, "Molière": 0.659}, "formulas'_errors_in_%_of_r²SCAN's_distance": {"ZBL": 0.2, "Kr–C": -1.4, "Molière": 7.3}, "of_the_methods_but_Hartree–Fock": {"spread_in_%_of_r²SCAN's_distance": 0.5, "against_ZBL": "all stop the atoms closer together"}}, {"energy_eV": 3000, "distance_Å": {"r²SCAN": 0.4319, "LDA": 0.4311, "PBE0": 0.4318, "ωB97M-V": 0.432, "Hartree–Fock": 0.4328, "MP2": 0.4325, "CCSD(T)": 0.4326, "ZBL": 0.4304, "Kr–C": 0.4248, "Molière": 0.4509}, "formulas'_errors_in_%_of_r²SCAN's_distance": {"ZBL": -0.4, "Kr–C": -1.6, "Molière": 4.4}, "of_the_methods_but_Hartree–Fock": {"spread_in_%_of_r²SCAN's_distance": 0.3, "against_ZBL": "all stop the atoms farther apart"}}]}, "momentum_transfer_cross_section": {"about": "The classical scattering integral of 1 − cos θ over the impact area, at that energy in the centre-of-mass frame, by our own quadrature. A calculated curve counts only where it's positive, so the pair's attraction is left out. The nuclear stopping is the energy that the moving atom loses to one at rest, integrated over the impact area, and so is that area times half its loss in a head-on collision. It's for the elements' mean masses, and leaves out electronic stopping.", "values": [{"energy_eV": 100, "area_Å²": {"r²SCAN": 4.89, "LDA": 4.8, "PBE0": 4.89, "ωB97M-V": 4.92, "MP2": 4.88, "CCSD(T)": 4.94, "ZBL": 4.69, "Kr–C": 4.41, "Molière": 4.93}, "formulas'_errors_in_%_of_r²SCAN's_area": {"ZBL": -4.1, "Kr–C": -9.7, "Molière": 0.9}, "nuclear_stopping": {"Ti on Cs": {"energy_in_the_laboratory_eV": 136, "eV_Å²": {"r²SCAN": 259.0, "ZBL": 248.0}}, "Cs on Ti": {"energy_in_the_laboratory_eV": 378, "eV_Å²": {"r²SCAN": 718.0, "ZBL": 689.0}}}}, {"energy_eV": 300, "area_Å²": {"r²SCAN": 2.95, "LDA": 2.91, "PBE0": 2.95, "ωB97M-V": 2.96, "MP2": 2.95, "CCSD(T)": 2.97, "ZBL": 2.82, "Kr–C": 2.7, "Molière": 3.13}, "formulas'_errors_in_%_of_r²SCAN's_area": {"ZBL": -4.3, "Kr–C": -8.3, "Molière": 6.4}, "nuclear_stopping": {"Ti on Cs": {"energy_in_the_laboratory_eV": 408, "eV_Å²": {"r²SCAN": 468.0, "ZBL": 448.0}}, "Cs on Ti": {"energy_in_the_laboratory_eV": 1133, "eV_Å²": {"r²SCAN": 1300.0, "ZBL": 1240.0}}}}, {"energy_eV": 1000, "area_Å²": {"r²SCAN": 1.49, "LDA": 1.48, "PBE0": 1.49, "ωB97M-V": 1.5, "MP2": 1.5, "CCSD(T)": 1.5, "ZBL": 1.49, "Kr–C": 1.44, "Molière": 1.71}, "formulas'_errors_in_%_of_r²SCAN's_area": {"ZBL": -0.3, "Kr–C": -3.7, "Molière": 14.3}, "nuclear_stopping": {"Ti on Cs": {"energy_in_the_laboratory_eV": 1360, "eV_Å²": {"r²SCAN": 792.0, "ZBL": 789.0}}, "Cs on Ti": {"energy_in_the_laboratory_eV": 3777, "eV_Å²": {"r²SCAN": 2200.0, "ZBL": 2190.0}}}}, {"energy_eV": 3000, "area_Å²": {"r²SCAN": 0.765, "LDA": 0.762, "PBE0": 0.764, "ωB97M-V": 0.765, "MP2": 0.766, "CCSD(T)": 0.767, "ZBL": 0.759, "Kr–C": 0.739, "Molière": 0.858}, "formulas'_errors_in_%_of_r²SCAN's_area": {"ZBL": -0.7, "Kr–C": -3.4, "Molière": 12.1}, "nuclear_stopping": {"Ti on Cs": {"energy_in_the_laboratory_eV": 4080, "eV_Å²": {"r²SCAN": 1210.0, "ZBL": 1210.0}}, "Cs on Ti": {"energy_in_the_laboratory_eV": 11330, "eV_Å²": {"r²SCAN": 3370.0, "ZBL": 3350.0}}}}]}, "electronic_states": {"about": "In r²SCAN. The screening is the energy as a share of the bare nuclei's repulsion. The spin is the excess of electrons with one spin over those with the other, or 2S. Where S² is well over S(S + 1), the determinant mixes several spin states, and its spin needn't be the true ground state's. Other methods' spins are given where their lowest configuration's differs. A dipole is positive if the second atom's end is. The next configuration's energy is over the lowest's, and is given only where one that was run lies within 1 eV. It has to differ in its numbers of σ, π, δ or φ electrons, or of doubly filled orbitals.", "values": [{"distance_Å": 0.3, "screening": 0.133, "electrons": "30 σ, 32 π, 12 δ, 3 φ", "spin": 1, "S²": 0.75, "highest_filled_level_eV": -5.65, "dipole_D": 1.99, "starts_tried": 9}, {"distance_Å": 0.35, "screening": 0.105, "electrons": "30 σ, 32 π, 12 δ, 3 φ", "spin": 3, "S²": 3.76, "highest_filled_level_eV": -3.82, "dipole_D": -0.46, "starts_tried": 22}, {"distance_Å": 0.4, "screening": 0.0845, "electrons": "31 σ, 32 π, 12 δ, 2 φ", "spin": 1, "S²": 1.76, "highest_filled_level_eV": -5.67, "dipole_D": -2.13, "spin_in_other_methods": {"LDA": 3, "PBE0": 3, "ωB97M-V": 3, "Hartree–Fock": 3, "MP2": 3, "CCSD(T)": 3}, "next_configuration_eV": 0.94, "starts_tried": 22}, {"distance_Å": 0.45, "screening": 0.0693, "electrons": "31 σ, 34 π, 12 δ", "spin": 3, "S²": 3.76, "highest_filled_level_eV": -4.43, "dipole_D": -1.58, "starts_tried": 26}, {"distance_Å": 0.5, "screening": 0.0565, "electrons": "31 σ, 34 π, 12 δ", "spin": 3, "S²": 3.76, "highest_filled_level_eV": -4.47, "dipole_D": -1.44, "starts_tried": 23}, {"distance_Å": 0.6, "screening": 0.0374, "electrons": "31 σ, 34 π, 12 δ", "spin": 3, "S²": 3.76, "highest_filled_level_eV": -3.8, "dipole_D": -1.44, "starts_tried": 14}, {"distance_Å": 0.7, "screening": 0.0259, "electrons": "30 σ, 35 π, 12 δ", "spin": 1, "S²": 0.75, "highest_filled_level_eV": -2.5, "dipole_D": -3.51, "spin_in_other_methods": {"Hartree–Fock": 3}, "next_configuration_eV": 0.48, "starts_tried": 11}, {"distance_Å": 0.8, "screening": 0.0188, "electrons": "30 σ, 35 π, 12 δ", "spin": 1, "S²": 0.75, "highest_filled_level_eV": -3.51, "dipole_D": -1.27, "starts_tried": 11}, {"distance_Å": 0.9, "screening": 0.0141, "electrons": "30 σ, 35 π, 12 δ", "spin": 1, "S²": 0.75, "highest_filled_level_eV": -3.58, "dipole_D": 0.55, "spin_in_other_methods": {"Hartree–Fock": 3}, "starts_tried": 16}, {"distance_Å": 1.0, "screening": 0.0105, "electrons": "31 σ, 34 π, 12 δ", "spin": 3, "S²": 3.76, "highest_filled_level_eV": -3.86, "dipole_D": 1.54, "next_configuration_eV": 0.64, "starts_tried": 18}, {"distance_Å": 1.1, "screening": 0.00772, "electrons": "32 σ, 34 π, 11 δ", "spin": 3, "S²": 3.76, "highest_filled_level_eV": -3.74, "dipole_D": 1.33, "next_configuration_eV": 0.78, "starts_tried": 17}, {"distance_Å": 1.2, "screening": 0.00572, "electrons": "33 σ, 34 π, 10 δ", "spin": 5, "S²": 8.76, "highest_filled_level_eV": -3.6, "dipole_D": 0.47, "next_configuration_eV": 0.55, "starts_tried": 21}, {"distance_Å": 1.3, "screening": 0.00425, "electrons": "33 σ, 34 π, 10 δ", "spin": 5, "S²": 8.76, "highest_filled_level_eV": -4.02, "dipole_D": -0.22, "starts_tried": 19}, {"distance_Å": 1.4, "screening": 0.00318, "electrons": "33 σ, 34 π, 10 δ", "spin": 5, "S²": 8.77, "highest_filled_level_eV": -3.52, "dipole_D": -0.38, "next_configuration_eV": 0.6, "starts_tried": 18}, {"distance_Å": 1.5, "screening": 0.00237, "electrons": "33 σ, 34 π, 10 δ", "spin": 5, "S²": 8.76, "highest_filled_level_eV": -2.98, "dipole_D": -0.18, "spin_in_other_methods": {"LDA": 3, "PBE0": 3, "ωB97M-V": 3, "MP2": 3}, "next_configuration_eV": 0.04, "starts_tried": 23}, {"distance_Å": 1.6, "screening": 0.00174, "electrons": "34 σ, 34 π, 9 δ", "spin": 3, "S²": 3.76, "highest_filled_level_eV": -3.29, "dipole_D": 0.39, "spin_in_other_methods": {"MP2": 5}, "next_configuration_eV": 0.24, "starts_tried": 23}, {"distance_Å": 1.8, "screening": 0.000904, "electrons": "34 σ, 34 π, 9 δ", "spin": 3, "S²": 3.77, "highest_filled_level_eV": -3.02, "dipole_D": 1.41, "next_configuration_eV": 0.43, "starts_tried": 17}, {"distance_Å": 2.0, "screening": 0.000443, "electrons": "34 σ, 34 π, 9 δ", "spin": 3, "S²": 3.79, "highest_filled_level_eV": -2.89, "dipole_D": 3.05, "next_configuration_eV": 0.43, "starts_tried": 17}, {"distance_Å": 2.2, "screening": 0.000201, "electrons": "34 σ, 34 π, 9 δ", "spin": 3, "S²": 3.84, "highest_filled_level_eV": -2.81, "dipole_D": 4.87, "next_configuration_eV": 0.2, "starts_tried": 24}, {"distance_Å": 2.4, "screening": 7.48e-05, "electrons": "34 σ, 34 π, 9 δ", "spin": 3, "S²": 3.85, "highest_filled_level_eV": -2.75, "dipole_D": 6.21, "next_configuration_eV": 0.11, "starts_tried": 25}, {"distance_Å": 2.6, "screening": 8.77e-07, "electrons": "34 σ, 34 π, 9 δ", "spin": 3, "S²": 3.83, "highest_filled_level_eV": -2.72, "dipole_D": 6.83, "next_configuration_eV": 0.15, "starts_tried": 25}, {"distance_Å": 2.8, "screening": -5.18e-05, "electrons": "34 σ, 34 π, 9 δ", "spin": 3, "S²": 3.83, "highest_filled_level_eV": -2.7, "dipole_D": 7.17, "next_configuration_eV": 0.26, "starts_tried": 23}]}, "convergence_with_the_basis": [{"distance_Å": 0.45, "r²SCAN_eV": {"double_zeta": 2726.4, "triple_zeta": 2681.3, "quadruple_zeta": 2674.0}, "triple_over_quadruple_in_%": 0.3}, {"distance_Å": 0.9, "r²SCAN_eV": {"double_zeta": 282.5, "triple_zeta": 273.1, "quadruple_zeta": 271.9}, "triple_over_quadruple_in_%": 0.4}, {"distance_Å": 1.5, "r²SCAN_eV": {"double_zeta": 27.92, "triple_zeta": 27.54, "quadruple_zeta": 27.45}, "triple_over_quadruple_in_%": 0.3}, {"distance_Å": 2.0, "r²SCAN_eV": {"double_zeta": 3.9, "triple_zeta": 3.861, "quadruple_zeta": 3.834}, "triple_over_quadruple_in_%": 0.7}], "against_VASP": {"about": "How close VASP's PAW files can come. These are other runs than those above: r²SCAN without spin and with Fermi smearing of 0.3 eV, for the pair and its atoms, so that both codes treat spin and occupations alike. The values are free energies. VASP had its PBE-made files, a cubic box of 11 Å and the stated cutoff. Its error is against PySCF with all electrons, and includes those of its frozen cores, its overlapping spheres, its cutoff and its box, and that of PySCF's basis. The box's reached 3.5% in tests with Cs, at 3 eV. VASP's error is given as a percentage only where the all-electron repulsion is over 3 eV. A null is a run that didn't converge or finish, as VASP's may not where its spheres overlap far.", "values": [{"distance_Å": 0.9, "all_electrons_eV": 272.0, "VASP_eV": {"Ti and Cs_sv at 400 eV": 154.4, "Ti_pv and Cs_sv at 400 eV": 263.5, "Ti_sv_GW and Cs_sv_GW at 900 eV": 292.2}, "error_in_%": {"Ti and Cs_sv at 400 eV": -43.2, "Ti_pv and Cs_sv at 400 eV": -3.2, "Ti_sv_GW and Cs_sv_GW at 900 eV": 7.4}}, {"distance_Å": 1.0, "all_electrons_eV": 183.0, "VASP_eV": {"Ti and Cs_sv at 400 eV": 120.9, "Ti_pv and Cs_sv at 400 eV": 183.2, "Ti_sv_GW and Cs_sv_GW at 900 eV": 202.0}, "error_in_%": {"Ti and Cs_sv at 400 eV": -33.9, "Ti_pv and Cs_sv at 400 eV": 0.1, "Ti_sv_GW and Cs_sv_GW at 900 eV": 10.4}}, {"distance_Å": 1.1, "all_electrons_eV": 121.9, "VASP_eV": {"Ti and Cs_sv at 400 eV": 96.25, "Ti_pv and Cs_sv at 400 eV": 128.6, "Ti_sv_GW and Cs_sv_GW at 900 eV": 142.3}, "error_in_%": {"Ti and Cs_sv at 400 eV": -21.0, "Ti_pv and Cs_sv at 400 eV": 5.5, "Ti_sv_GW and Cs_sv_GW at 900 eV": 16.8}}, {"distance_Å": 1.2, "all_electrons_eV": 83.06, "VASP_eV": {"Ti and Cs_sv at 400 eV": 75.97, "Ti_pv and Cs_sv at 400 eV": 90.51, "Ti_sv_GW and Cs_sv_GW at 900 eV": 101.8}, "error_in_%": {"Ti and Cs_sv at 400 eV": -8.5, "Ti_pv and Cs_sv at 400 eV": 9.0, "Ti_sv_GW and Cs_sv_GW at 900 eV": 22.6}}, {"distance_Å": 1.3, "all_electrons_eV": 57.65, "VASP_eV": {"Ti and Cs_sv at 400 eV": 58.45, "Ti_pv and Cs_sv at 400 eV": 63.31, "Ti_sv_GW and Cs_sv_GW at 900 eV": 71.64}, "error_in_%": {"Ti and Cs_sv at 400 eV": 1.4, "Ti_pv and Cs_sv at 400 eV": 9.8, "Ti_sv_GW and Cs_sv_GW at 900 eV": 24.3}}, {"distance_Å": 1.4, "all_electrons_eV": 39.53, "VASP_eV": {"Ti and Cs_sv at 400 eV": 43.88, "Ti_pv and Cs_sv at 400 eV": 44.08, "Ti_sv_GW and Cs_sv_GW at 900 eV": 48.72}, "error_in_%": {"Ti and Cs_sv at 400 eV": 11.0, "Ti_pv and Cs_sv at 400 eV": 11.5, "Ti_sv_GW and Cs_sv_GW at 900 eV": 23.3}}, {"distance_Å": 1.5, "all_electrons_eV": 27.11, "VASP_eV": {"Ti and Cs_sv at 400 eV": 31.99, "Ti_pv and Cs_sv at 400 eV": 30.47, "Ti_sv_GW and Cs_sv_GW at 900 eV": 31.94}, "error_in_%": {"Ti and Cs_sv at 400 eV": 18.0, "Ti_pv and Cs_sv at 400 eV": 12.4, "Ti_sv_GW and Cs_sv_GW at 900 eV": 17.8}}, {"distance_Å": 1.6, "all_electrons_eV": 18.57, "VASP_eV": {"Ti and Cs_sv at 400 eV": 22.68, "Ti_pv and Cs_sv at 400 eV": 20.9, "Ti_sv_GW and Cs_sv_GW at 900 eV": 20.6}, "error_in_%": {"Ti and Cs_sv at 400 eV": 22.2, "Ti_pv and Cs_sv at 400 eV": 12.6, "Ti_sv_GW and Cs_sv_GW at 900 eV": 10.9}}, {"distance_Å": 1.8, "all_electrons_eV": 8.505, "VASP_eV": {"Ti and Cs_sv at 400 eV": 10.62, "Ti_pv and Cs_sv at 400 eV": 9.641, "Ti_sv_GW and Cs_sv_GW at 900 eV": 8.909}, "error_in_%": {"Ti and Cs_sv at 400 eV": 24.9, "Ti_pv and Cs_sv at 400 eV": 13.4, "Ti_sv_GW and Cs_sv_GW at 900 eV": 4.7}}, {"distance_Å": 2.0, "all_electrons_eV": 3.689, "VASP_eV": {"Ti and Cs_sv at 400 eV": 4.614, "Ti_pv and Cs_sv at 400 eV": 4.291, "Ti_sv_GW and Cs_sv_GW at 900 eV": 3.92}, "error_in_%": {"Ti and Cs_sv at 400 eV": 25.1, "Ti_pv and Cs_sv at 400 eV": 16.3, "Ti_sv_GW and Cs_sv_GW at 900 eV": 6.3}}, {"distance_Å": 2.2, "all_electrons_eV": 1.461, "VASP_eV": {"Ti and Cs_sv at 400 eV": 1.855, "Ti_pv and Cs_sv at 400 eV": 1.81, "Ti_sv_GW and Cs_sv_GW at 900 eV": 1.595}}]}, "notes_on_the_results": {"doubts": ["CCSD(T) isn't given at 1.5 Å, where its two bases seem to have ended in unlike determinants.", "At 2.4, 2.6 Å a coupled-cluster amplitude is over 0.25, so one determinant describes the pair poorly, and MP2 and CCSD(T) are less sure there."]}, "run_times": ["a free atom's levels in PySCF, in r²SCAN and then Hartree–Fock, to choose its frozen core, 2 runs (1 atoms): 5 to 6 s each on 16 vCPUs (AMD EPYC).", "all-electron runs of a free atom in PySCF: a search of its configurations in r²SCAN, and then LDA, PBE0, ωB97M-V, Hartree–Fock, MP2 and CCSD(T), 2 runs (1 atoms): 116 to 135 s each on 16 vCPUs (AMD EPYC).", "all-electron runs of the pair at each distance in PySCF: a search of its configurations in r²SCAN, and then LDA, PBE0, ωB97M-V, Hartree–Fock, MP2 and CCSD(T) (2 atoms): 7,454 s on 32 vCPUs (AMD EPYC).", "a search of the pair's configurations, in all-electron Hartree–Fock in PySCF (2 atoms): 3,977 s on 16 vCPUs (Intel Xeon).", "all-electron runs of a free atom in PySCF, from each high-spin filling of its s and d orbitals: r²SCAN, LDA, PBE0, ωB97M-V, Hartree–Fock, MP2 and CCSD(T) (1 atoms): 83 s on 16 vCPUs (Intel Xeon).", "all-electron r²SCAN single points without spin in PySCF, of the pair and its atoms (2 atoms): 230 s on 16 vCPUs (AMD EPYC)."]}